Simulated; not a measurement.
{"formula": "Sr3TiVO7", "space_group": "I4mm", "property": "band gap", "method": {"name": "HSE06, without phonons or spin–orbit coupling", "program": "dft", "known_error": "In our tests on seven magnetic oxides of Ti or V, HSE06's gap was 0.9 to 2.2 eV wider than the measured one."}, "notes": ["Whether the gap is direct is judged in the zone of the magnetic cell, which is twice as large as the crystal's primitive cell and folds its bands.", "HSE06 can hold up moments and open a false gap in a compound that is really a metal, as many with one d electron or a mixed valence are.", "The remaining notes are on the crystal's structure and ground state.", "r²SCAN+U can choose the wrong magnetic order, or give one to a crystal that really has none.", "A U can give moments to a compound with one d electron that really has none, as it does the metal SrVO₃, and VO₂, whose ions really pair."], "caution": "The crystal's structure or ground state is in some doubt; see the notes after the results.", "values": {"band_gap_eV": 2.02, "gap_type": "indirect", "least_direct_gap_eV": 2.37, "sizes_of_the_largest_moments_within_atomic_spheres_μB": {"V": 0.76}}, "structure": {"cell": {"a": 3.911, "c": 20.034}, "sites": [["Sr", "2a", 0, 0, 0], ["Sr", "2a", 0, 0, 0.1766], ["Sr", "2a", 0, 0, 0.365], ["Ti", "2a", 0, 0, 0.7778], ["V", "2a", 0, 0, 0.5828], ["O", "2a", 0, 0, 0.4893], ["O", "2a", 0, 0, 0.6779], ["O", "2a", 0, 0, 0.8747], ["O", "4b", 0, 0.5, 0.0844], ["O", "4b", 0, 0.5, 0.276]], "relaxed_in": "r²SCAN+U (U = 1.4 eV on Ti and 1 eV on V)", "starting_structure": "a calculated one, made by putting other elements into a structure from the Materials Project or the Crystallography Open Database and relaxing it with the learned potential PET-OMat"}, "ground_state": {"method": "r²SCAN+U", "program": "dft", "energy_above_hull_meV_per_atom": 4, "band_gap_eV": 0.7, "magnetic_order": "antiferromagnetic", "kind_of_order_is_decided_in_this_method": false}, "notes_on_the_results": {"notes": ["The remaining notes are on the crystal's structure and ground state.", "The magnetic order is undecided, since a last start reached a state below the one that is given, and no other orders were tried there.", "Relaxed from bonds that are long and short in turn from ion to ion, which the starting structure's symmetry forbids, the crystal reaches a state with parallel spins that lies 23 meV per V below the state that is given, with a gap of about 0.6 eV. That shifts atoms by up to 0.06 Å, and the gain includes any tilts or other moves that come with it. So it would distort, and the values are the undistorted crystal's."]}, "run_times": {"this_property": ["HSE06 single point with band energies (24 atoms, 20 k-points, bands at 4 k-points, spin-polarised): 74 s on 16 vCPUs (AMD EPYC)."]}}